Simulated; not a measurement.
{"formula": "C2H6N2S", "space_group": "P-1", "property": "band gap", "method": {"name": "HSE06, without phonons or spin–orbit coupling, but for the values that name the coupling", "program": "dft", "known_error": "In our tests on crystals of molecules or rare-gas atoms, HSE06's gap was 2 to 4.6 eV narrower than our G₀W₀'s and 3.8 narrower than one measured band gap, though 0.3 above one edge of absorption."}, "notes": ["HSE06's band edges were sought on its k-mesh, at points where the ground state's bands lie at or near their edges, and where its own levels pointed to a narrower gap. So a place that symmetry doesn't fix is usually taken from those bands, and is only rough.", "Coordinates of k are in the reciprocal axes of the conventional cell."], "values": {"band_gap_eV": 4.95, "gap_type": "indirect", "valence_top_at": "near k = (−0.37, 0.35, 0.19)", "conduction_bottom_at": "zone-boundary point k = (0.5, 0, 0)", "least_direct_gap_eV": 5.0, "least_direct_gap_at": "near k = (−0.35, 0.23, 0.13)", "band_gap_with_spin_orbit_eV": 4.95}, "structure": {"cell": {"a": 7.581, "b": 7.692, "c": 7.71, "alpha": 77.58, "beta": 74.37, "gamma": 82.14}, "sites": [["C", "2i", 0.1954, 0.2165, 0.0385], ["C", "2i", 0.1936, 0.5558, 0.6097], ["C", "2i", 0.2666, 0.1078, 0.748], ["C", "2i", 0.2872, 0.5835, 0.2723], ["H", "2i", 0.0105, 0.164, 0.896], ["H", "2i", 0.0727, 0.2235, 0.15], ["H", "2i", 0.0807, 0.4705, 0.6734], ["H", "2i", 0.1841, 0.6595, 0.6893], ["H", "2i", 0.111, 0.7593, 0.4059], ["H", "2i", 0.2489, 0.3485, 0.9909], ["H", "2i", 0.2977, 0.1216, 0.0921], ["H", "2i", 0.3238, 0.4758, 0.6104], ["H", "2i", 0.339, 0.324, 0.3988], ["H", "2i", 0.4603, 0.3839, 0.1715], ["H", "2i", 0.4947, 0.1473, 0.8297], ["H", "2i", 0.4603, 0.9343, 0.373], ["N", "2i", 0.1464, 0.1553, 0.8942], ["N", "2i", 0.1908, 0.6424, 0.4236], ["N", "2i", 0.3785, 0.4219, 0.2877], ["N", "2i", 0.4457, 0.1098, 0.7336], ["S", "2i", 0.1904, 0.0508, 0.5789], ["S", "2i", 0.298, 0.7183, 0.0617]], "relaxed_in": "r²SCAN+rVV10", "starting_structure": "a measured one from the Crystallography Open Database"}, "ground_state": {"method": "r²SCAN+rVV10", "program": "dft", "energy_above_hull_meV_per_atom": 81, "band_gap_eV": 4.07, "magnetic_order": "none"}, "notes_on_the_results": {"notes": ["Spin–orbit coupling doesn't change the gap in r²SCAN on this structure, and so is taken not to change HSE06's."]}, "run_times": {"this_property": ["HSE06 single point with band energies (44 atoms, 12 k-points, bands at 8 k-points): 20 s on 16 vCPUs (AMD EPYC).", "r²SCAN single point, 2 runs (44 atoms): 6 s (3×3×3 k-mesh) and 19 s (96 k-points) on 16 vCPUs.", "r²SCAN single point with band energies, 3 runs (44 atoms, 3×3×3 k-mesh): from 9 s (bands at 52 k-points) to 12 s (bands at 30 k-points) on 16 vCPUs, summing to 31 s.", "r²SCAN+SOC single point with band energies (44 atoms, 3×3×3 k-mesh, with a search for the band edges over many further k-points): 26 s on 16 vCPUs (Intel Xeon).", "Together these used 27 vCPU-minutes.", "Of these, the runs added for a study of the band edges with spin–orbit coupling (methods run: r²SCAN, r²SCAN+SOC) used 22 vCPU-minutes.", "A calculation may also rest on runs that weren't added for it."]}}